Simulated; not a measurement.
{"formula": "SiTeS", "space_group": "P2_1/c", "property": "orbital make-up of the electronic states", "method": {"name": "r²SCAN+rVV10, with Löwdin's projections of the states", "program": "our DFT code", "known_error": "In our tests on 61 crystals, our DFT code and VASP agreed within 0.05 eV on a centre and 1 point on a share nine times in ten, but another choice of orbitals often changes a share by 10 to 60% of itself, and typically moves a centre by 0.1 eV, or by 0.3 for an early metal's d and 0.7 for a metal's p."}, "notes": ["Our DFT code projects the states on free atoms' orbitals, made orthogonal by Löwdin's method, and our own script averages over energy, so counts and shares are approximate.", "A shell's centre is the mean energy of the middle 80% of its filled states, over all its element's atoms, and its marks are the means around their 10% and 90% points. Its count includes its share of the bonds, so a formally empty shell has one too.", "Energies are from the valence-band top, and states are counted down to −17 eV. A shell may have gaps between its marks, so its centre is a mean and needn't be a level. Weight in a distant band can pull a mark far out, and the centre too.", "The shares of the highest filled and the lowest empty state are means over any states that are degenerate with them. Those within 0.3 eV can differ, since a flatter band nearby can outweigh that state.", "The rest of the states lies in shells that aren't named, such as most elements' outer s, or in no orbital, as between the atoms.", "These states are calculated without spin–orbit coupling, which would split Te 5p.", "The remaining notes are on the crystal's structure and ground state.", "The gap in r²SCAN+rVV10 is typically 20 to 30% too narrow, by our tests."], "caution": "The crystal's structure or ground state is in some doubt; see the notes after the results.", "values": {"filled_shells": {"Si 3p": {"electrons_per_atom": 2.3, "centre_eV": null, "lower_mark_eV": null, "upper_mark_eV": -2.0}, "Te 5s": {"electrons_per_atom": 1.8, "centre_eV": -10.32, "lower_mark_eV": -11.7, "upper_mark_eV": -4.5}, "Te 5p": {"electrons_per_atom": 4.2, "centre_eV": -1.85, "lower_mark_eV": -5.2, "upper_mark_eV": -0.2}, "S 3p": {"electrons_per_atom": 4.5, "centre_eV": -3.11, "lower_mark_eV": -6.5, "upper_mark_eV": -0.9}}, "shares_within_0.3_eV_of_the_valence_band_top_percent": {"Te 5p": 81, "S 3p": 14, "Si 3p": 2, "the rest": 3}, "shares_within_0.3_eV_of_the_conduction_band_bottom_percent": {"Si 3p": 28, "Te 5p": 24, "S 3p": 11, "Te 5s": 2, "the rest": 35}, "shares_of_the_highest_filled_state_percent": {"Te 5p": 80, "S 3p": 15, "Si 3p": 2, "the rest": 2}, "shares_of_the_lowest_empty_state_percent": {"Si 3p": 29, "Te 5p": 20, "S 3p": 14, "Te 5s": 2, "the rest": 35}}, "structure": {"cell": {"a": 7.453, "b": 7.689, "c": 6.668, "beta": 113.81}, "sites": [["Si", "4e", 0.1302, 0.1245, 0.1345], ["Te", "4e", 0.2852, 0.1142, 0.5475], ["S", "4e", 0.1845, 0.6217, 0.5176]], "relaxed_in": "r²SCAN+rVV10", "starting_structure": "a calculated one, made by putting other elements into a structure from the Materials Project or the Crystallography Open Database and relaxing it with the learned potential PET-OMat"}, "ground_state": {"method": "r²SCAN+rVV10", "program": "our DFT code", "energy_above_hull_meV_per_atom": 28, "magnetic_order": "none"}, "notes_on_the_results": {"notes": ["Part of Si 3p lies far down, among the s bands, which pull its lower mark down to −13.0 eV, and can pull its centre too, which comes out at −5.68 eV, so neither is given as a value.", "The remaining notes are on the crystal's structure and ground state.", "The crystal's relaxation moved far from the starting structure."]}, "run_times": {"this_property": ["Our DFT code, r²SCAN+rVV10 single point with density of states (12 atoms, 4×4×4 k-mesh, 576-point k-mesh for the density of states): 33 s on 16 vCPUs (AMD EPYC)."]}}